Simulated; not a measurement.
{"formula": "Li3PuS3", "space_group": "R-3", "property": "relaxed structure and formation energy", "method": {"name": "r²SCAN", "program": "dft", "known_error": "On compounds of Pa to Cm in our tests, with or without rVV10, it missed over 50 measured formation enthalpies by 0.07 to 0.08 eV per atom and 147 volumes by 2.2% on average."}, "notes": ["A learned potential took the relaxation's first steps, and DFT finished it. No distortion of lower symmetry was looked for, except any that an order of spins or orbitals brings, so the crystal may be unstable against one.", "The values with spin–orbit coupling rest on a further run, with no atom moved and the spins started along c. All the others leave it out. With Pa to Cm we haven't tested the coupling's effect on the formation energy against measurement, and it can differ much between functionals and between programs.", "The hull is built from a list of measured and predicted phases of these elements, in the same method. Most of those were relaxed by a learned potential and then loosely by DFT, which in a few left the potential's cell as it was.", "In our tests the cohesive energies of Th to Cm missed by up to 1 eV per atom.", "The density takes Pu's mass number as 244.", "Our list of phases has no other structure of this formula, so none was compared.", "A partly filled 5f shell has several states in r²SCAN, and a calculation can end in one that is up to 0.1 eV per atom above the lowest, with another gap and another ranking of the magnetic orders.", "The moments on plutonium are the spins alone, without the orbital moment, which opposes the spin and is usually as large or larger. The real moments on plutonium, and their order, may be quite different, or they may vanish. With five 5f electrons plutonium's real moment is about 1 μB at most, and with six it is zero, so a larger spin here doesn't mean a larger real moment.", "Plutonium has no stable isotope, so this crystal is radioactive.", "With spin–orbit coupling a gap in r²SCAN is usually too narrow, so it needn't be nearer the real one than the gap without.", "r²SCAN can choose the wrong magnetic order, or give one to a crystal that really has none."], "caution": "Some of these results are doubtful; see the notes after them.", "values": {"formation_energy_eV_per_atom": -1.72, "energy_above_hull_meV_per_atom": 25, "cohesive_energy_eV_per_atom": 4.13, "band_gap_eV": 0.77, "gap_is_direct": true, "least_direct_gap_eV": 0.77, "density_g_per_cm3": 4.24, "volume_Å3_per_atom": 20.18, "magnetic_order": "ferromagnetic", "kind_of_order_is_decided_in_this_method": false, "net_moment_μB_per_formula_unit": 5.0, "formation_energy_with_spin_orbit_eV_per_atom": -1.708, "band_gap_with_spin_orbit_eV": 0.66, "dimensions_of_bonding": 3, "is_polar": false, "nearest_neighbours_Å": {"Li–S": 2.44, "Pu–S": 2.8}, "neighbours": {"Li": "4 S at 2.44 to 2.52 Å [LiS₄ tetrahedron, angles 101 to 126°]", "Pu": "6 S (3 at 2.80 and 3 at 2.83 Å) [PuS₆ octahedron, angles 87 to 97°]", "S": "4 Li at 2.44 to 2.52 Å and 2 Pu at 2.80 and 2.83 Å"}, "shortest_distances_of_other_pairs_Å": {"Li–Li": 2.87, "Li–Pu": 3.41}, "lowest_mixture_of_other_formulas": [{"formula": "Li2S", "space_group": "Fm-3m", "share_of_atoms": 0.643, "formation_energy_eV_per_atom": -1.511, "structure_is_from": "the Materials Project"}, {"formula": "Pu2S3", "space_group": "Pnma", "share_of_atoms": 0.357, "formation_energy_eV_per_atom": -2.167, "structure_is_by_analogy": true}], "energy_above_that_mixture_meV_per_atom": 25}, "structure": {"cell": {"a": 7.057, "c": 19.656}, "sites": [["Li", "18f", 0.0101, 0.3061, 0.1224], ["Pu", "6c", 0, 0, 0.3335], ["S", "18f", 0.0041, 0.3639, 0.9148]], "relaxed_in": "r²SCAN", "before_relaxation": {"source": "a calculated one from the Alexandria database", "space_group": "R-3", "cell": {"a": 7.043, "c": 19.427}, "sites": [["Li", "18f", 0.0093, 0.3047, 0.1213], ["Pu", "6c", 0, 0, 0.3336], ["S", "18f", 0.0041, 0.3657, 0.9161]]}}, "notes_on_the_results": {"notes": ["Opposed spins lay about as low or lower in the rougher runs, and that order may not have been relaxed in the structure by which parallel spins then gained, so the kind of order isn't decided.", "Through its 4 S, Li shares edges with 3 Li and 2 Pu, and corners with 6 Li (Li–S–Li 96 to 122°) and 4 Pu. Through its 6 S, Pu shares edges with 6 Li and 3 Pu, and corners with 12 Li.", "The formation energy is relative to bcc Li, distorted δ-Pu (not its usual form, antiferromagnetic in r²SCAN, unlike the real metal) and orthorhombic S₈.", "A distortion to a lower symmetry strains the crystal by up to 0.4%, which is averaged out in the structure that is given. Before that averaging, Pu has 6 S at 2.79 to 2.84 Å.", "The band gap is direct, at Γ. Both edges of the gap belong to the majority spin. The valence bands are as high at the zone-boundary point k = (0, 0, 1.5), to within 0.01 eV. r²SCAN puts the filled 5f levels of plutonium too high and the empty ones too low, so the real gap may be much wider than r²SCAN's. Here k is in the reciprocal axes of the conventional cell.", "A run with spin–orbit coupling can settle in several states, so it was started both afresh and from the saved density of a run without the coupling. The start from the density gives the values with the coupling, since it ended 90 meV per Pu atom below the fresh start, which had no gap, or one under 0.05 eV. These starts can't rule out a still lower state. Each run that read the density was on the DFT code, and its time includes a repeat of the run that saved it."]}, "run_times": {"relaxation_and_ground_state": ["The learned potential PET-OMat, first guess at the structure, which DFT may not use (14 atoms): 8 s on 4 vCPUs (AMD EPYC).", "r²SCAN single point, 2 runs (14 atoms, spin-polarised): 40 s (4×4×4 k-mesh, light settings) and 53 s (50 k-points) on 4 vCPUs (Intel Xeon).", "r²SCAN single point, 24 runs (spin-polarised): from 21 s (14 atoms, 196 k-points, light settings) to 8.3 min (14 atoms, 168 k-points) on 16 vCPUs (Intel Xeon), summing to 48 min.", "r²SCAN relaxation, 5 runs (spin-polarised): from 2.5 min (14 atoms, 162 k-points, 8 steps) to 14 min (14 atoms, 80 k-points, 9 steps) on 16 vCPUs (Intel Xeon), summing to 29 min.", "r²SCAN relaxation (28 atoms, 32 k-points, spin-polarised, 7 steps): 7.3 min on 32 vCPUs (Intel Xeon).", "r²SCAN relaxation, with its SCF unconverged, 2 runs (spin-polarised): 81 s (14 atoms, 80 k-points) and 2.6 min (28 atoms, 32 k-points) on 16 vCPUs (Intel Xeon).", "r²SCAN single point with band energies, 3 runs (14 atoms, spin-polarised): from 2.5 min (48 k-points, bands at 19 k-points) to 10 min (168 k-points, bands at 29 k-points) on 16 vCPUs (Intel Xeon), summing to 23 min.", "r²SCAN+SOC single point with band energies, 2 runs (14 atoms, 48 k-points): 4.4 min (bands at 19 k-points) and 14 min (with a search for the band edges over many further k-points) on 16 vCPUs (Intel Xeon).", "r²SCAN+SOC single point with band energies, 2 runs (14 atoms, 48 k-points): 14 min (bands at 19 k-points) and 40 min (with a search for the band edges over many further k-points) on 4 vCPUs (Intel Xeon).", "Together these used 40 vCPU-hours."]}}